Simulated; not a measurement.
{"formula": "CuGaCl4", "space_group": "P-42c", "property": "electric field gradients and quadrupole couplings", "method": {"name": "r²SCAN", "program": "dft", "known_error": "In our tests on 74 crystals, 83 quadrupole couplings of various elements lay typically 10% from the measured ones, and within 25% four times in five, though small ones can be far off."}, "notes": ["The gradients are for atoms at rest. Vzz is the tensor's principal value of largest size. A coupling is the size of eQVzz/h, for the isotope's tabulated quadrupole moment Q (Stone, IAEA, INDC(NDS)-0833, 2021).", "The remaining notes are on the crystal's structure and ground state.", "r²SCAN puts Cu's and Ag's filled d levels too high, so such a compound's gap is typically 1 to 2 eV too narrow, and can close."], "structure": {"cell": {"a": 5.43, "c": 10.141}, "sites": [["Cu", "2e", 0, 0, 0], ["Ga", "2b", 0.5, 0, 0.25], ["Cl", "8n", 0.2358, 0.2665, 0.6261]], "relaxed_in": "r²SCAN", "starting_structure": "a measured one from the Crystallography Open Database"}, "values": {"sites": {"Cu": {"Vzz_1e21_V_per_m2": -0.61, "asymmetry": 0.0, "Vzz_axis": "along c", "isotope": "63Cu", "quadrupole_coupling_size_MHz": 3.24, "highest_NQR_line_MHz": 1.62}, "Ga": {"Vzz_1e21_V_per_m2": -0.3, "asymmetry": 0.79, "isotope": "69Ga", "quadrupole_coupling_size_MHz": 1.25, "highest_NQR_line_MHz": 0.685}, "Cl": {"Vzz_1e21_V_per_m2": 16.5, "asymmetry": 0.6, "isotope": "35Cl", "quadrupole_coupling_size_MHz": 32.5, "highest_NQR_line_MHz": 17.2}}}, "ground_state": {"method": "r²SCAN", "program": "dft", "energy_above_hull_meV_per_atom": 0, "magnetic_order": "none"}, "notes_on_the_results": {"notes": ["By Löwdin's projections, Cu's d orbitals hold 9.89 electrons, and dxy + dx²−y² − (dxz + dyz)/2 − dz² is −0.01, with z along the axis of Vzz. These counts move charge from anions to cations, so they compare only between sites with like neighbours, and to about 0.03 electron. A positive imbalance makes Vzz more positive, but uneven p orbitals, which aren't counted, often outweigh it."]}, "run_times": {"this_property": ["r²SCAN single point with electric field gradients (12 atoms, 128 k-points): 13 s on 4 vCPUs (AMD EPYC).", "r²SCAN single point (12 atoms, 128 k-points): 16 s on 4 vCPUs (AMD EPYC).", "Together these used 1.9 vCPU-minutes."]}}